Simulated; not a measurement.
{"fragment": "(CH3)2NNH2", "formula": "C2H8N2", "covered_by": "tmm*, 3 in the cell, or 2.9 a nm²", "abbreviations": {"tmm": "trimethylenemethane, C4H6"}, "face": "Ru(0001)", "about": "Part of a network of reactions for the thermal atomic layer deposition of Ru on itself. The slab was cut from the crystal at rev-vdW-DF2's lattice (a = 2.711, c = 4.276 Å), and is 6.4 Å thick, with its lowest 50% of atoms held. In rev-vdW-DF2's tests of this slab with Cl, CO and an adatom, a finer k-mesh than the energies' moved an energy of adsorption by up to 0.01 eV (0.5%), a wider cell (where the site was the same) by 0.01 eV (0.6%), and more held layers by 0.07 eV (3.3%), where the percentages are of those energies' mean size.", "method": "Plane-wave PAW DFT in our DFT code. rev-vdW-DF2 made the structures and vibrations, from starts that learned potentials proposed, and r²SCAN+rVV10, optB88-vdW and RPBE are single points on those structures. optB88-vdW is close kin to rev-vdW-DF2, so their agreement shows little. RPBE has no dispersion, so it binds large fragments too weakly, to the slab and to each other. A star marks what is adsorbed. Energies are electronic, with no zero-point energy unless they say so. PET-MAD ran with D3 dispersion. The slab is Ru64, with its lowest 32 atoms held, in a cell of 1.02 nm² by 25 Å, with a dipole correction. Its k-mesh is 2×2 shifted for structures and 3×3 shifted for energies, which are extrapolated from a Gaussian smearing of 0.2 eV. Each energy had a search for lower electronic states. rev-vdW-DF2's also tested for a magnet, and the other methods have spin only where it found one. In a bond or a structure the slab's atoms are marked (s) and the layer's (l), and z is from the slab's highest atom under the layer alone. Atoms count as bonded within 1.22 times the sum of their covalent radii plus 0.1 Å, and hollows of different stacking aren't told apart. Wavenumbers are with the slab held still, so by the reduced mass the stretch of a bond to one of its atoms is too low, by up to about half where that atom is much the lighter. The layer is held still too, so the stretch of a heavy atom's bond to one of its light atoms can be several times too low. The layer's copies are spectators, and whatever the equation names is added to them. Every structure has that same count, which stay whole on the slab but are arranged anew, and its energy is taken against the layer alone, as its own search arranged it, which needn't be the lowest way. What is added can squeeze the spectators into the rest of a small cell, which can cost more than on a wide face at this coverage. Only a metal atom that is added, bare or in a complex, may bond to spectators, and not if one of its ligands is their like. Any other bond to one counts as another species, and so as another step. Whether such a layer would form, or last at a process's temperature, isn't tested here.", "the_layer_alone_in_rev-vdW-DF2": {"copies_by_their_bonds": {"C to 1 Ru (×3)": 2, "C to 1 Ru (×4)": 1}}, "known_errors": ["Against 9 binding energies of H, O and small molecules on Ru, Rh and Ir, derived from measurements, the mean absolute error was 0.33 eV (29% of the mean size) in rev-vdW-DF2, 0.49 (43%) in r²SCAN+rVV10, 0.33 (29%) in optB88-vdW and 0.29 (25%) in RPBE. In rev-vdW-DF2, all of them were too strong. RPBE's error is mostly that of NH₃ and two alkanes, which it binds too weakly or not at all. In rev-vdW-DF2, 7 differences between them of over 0.2 eV (0.61 on average) were 25% off, and 100% had the right sign. So rev-vdW-DF2 missed our pass mark (0.2 eV and 25%, with differences under 50% off and 85% right in sign). Trends between faces are barely tested. No measured case had a halogen, a precursor or a large ligand, or was on Mo or a compound.", "That check is of clean faces. Among spectators only two values were checked, water's binding among O on Ru and CO's barrier to burning among O on Rh (with 0.44 of a layer, against the measured 0.5), and the mean absolute error was 0.18 eV (20% of the mean size) in rev-vdW-DF2, 0.33 (37%) in r²SCAN+rVV10, 0.18 (21%) in optB88-vdW and 0.27 (30%) in RPBE. These are too few for a pass.", "A lower arrangement may exist. A fragment that is no step's reactant has seldom had such a start.", "Of 161 random states and tops on covered faces, a search twice as long from another seed found one lower by over 0.1 eV for 29 (18%), by 1.12 eV at most, and only a higher one for 25. It found one for 1 of the 2 that had none.", "In 14 random cases with no spin in the narrower cells, VASP's r²SCAN+rVV10 gave the saddles' heights over their two ends within 0.008 eV of this program's on average (1.0% of their mean size), and 0.04 eV at worst."], "search": "The learned potential PET-MAD relaxed 72 starts, and then 32 changes to the lowest. One more had DFT's state on the clean face, held while the spectators settled. Some were set aside, as two spectators came within bonding distance (2 starts). Another learned potential relaxed the lowest again. DFT relaxed 7 of the proposed structures. The given state is from one that was taken from the path of a step.", "reaction": "(CH3)2NNH2(g) → (CH3)2NNH2*", "its_energy_eV": {"covered": {"rev-vdW-DF2": -0.55, "r²SCAN+rVV10": -0.87, "optB88-vdW": -0.58, "RPBE": 1.29, "range": "2.16 eV, 263% of their mean size (0.32 eV without RPBE)", "signs": "differ, but only by RPBE's"}, "clean": {"rev-vdW-DF2": -1.81, "r²SCAN+rVV10": -2.06, "optB88-vdW": -1.81, "RPBE": -0.49}}, "rise_from_the_clean_face_eV": {"rev-vdW-DF2": 1.26, "r²SCAN+rVV10": 1.19, "optB88-vdW": 1.23, "RPBE": 1.78, "range": "0.59 eV, 43% of their mean size (0.07 eV without RPBE)", "signs": "agree"}, "in_rev-vdW-DF2": {"bonded": "N to 1 Ru", "bonded_on_the_clean_face": "N to 1 Ru (×2)", "bonds_to_the_slab_Å": {"N10–Ru(s)": [2.2]}, "own_bonds_Å": {"C1–N5": 1.47, "N5–C6": 1.46, "N5–N10": 1.46}, "bader_charge_e": 0.12, "bader_charges_e": {"C1": 0.31, "N5": -0.64, "C6": 0.31, "N10": -0.69}, "work_function_eV": {"the_layer_alone": 4.04, "with_it": 3.28}, "wavenumbers_cm-1": "77 99 138 155 183 250 273 327 401 443 502 530 788 948 1001 1061 1077 1110 1154 1203 1310 1374 1376 1400 1421 1437 1440 1559 2805 2856 2862 2991 3030 3035 3223 3382", "to_the_nearest_spectators_Å": ["H12–H(l) 2.06", "H11–C(l) 2.06", "H4–H(l) 2.18"], "structure_Å": "C1 0.00 0.00 3.87; H2 -0.15 0.74 4.68; H3 0.65 -0.81 4.24; H4 -0.97 -0.43 3.60; N5 0.64 0.60 2.69; C6 1.93 1.17 3.06; H7 2.59 0.36 3.41; H8 2.39 1.63 2.17; H9 1.82 1.93 3.86; N10 -0.19 1.68 2.17; H11 -1.16 1.48 2.42; H12 0.06 2.56 2.65; Ru(s) -0.40 1.87 -0.01; H(l) -1.61 3.76 2.66; C(l) -3.20 1.38 2.12; H(l) -2.35 -1.54 2.32"}, "run_times": ["a search for a fragment's layers with the learned potential PET-MAD (124 atoms): 1,843 s on 16 vCPUs (AMD EPYC).", "anneals by molecular dynamics, and relaxations with a learned potential, and not DFT (94 atoms): 102 s on one shared H100.", "relaxations with a learned potential, and not DFT, 2 runs (94 to 106 atoms): 1 to 2 s each on one shared H100.", "rev-vdW-DF2 relaxation of a slab in our DFT code, 11 runs (94 to 106 atoms): 32 to 482 s each on 16 vCPUs (AMD EPYC, Intel Xeon).", "rev-vdW-DF2 single point on a slab in our DFT code, with a search for lower electronic states, 3 runs (94 to 106 atoms): 31 to 402 s each on 16 vCPUs (AMD EPYC, Intel Xeon).", "a search for a fragment's poses with the learned potential PET-MAD (76 atoms): 376 s on 16 vCPUs (AMD EPYC).", "a search for a fragment's poses among spectators with the learned potential PET-MAD (106 atoms): 468 s on 16 vCPUs (AMD EPYC).", "a search for spectators' places around a held fragment with the learned potential PET-MAD (106 atoms): 207 s on 16 vCPUs (Intel Xeon).", "r²SCAN+rVV10 single point on a slab in our DFT code, with a search for lower electronic states, 2 runs (94 to 106 atoms): 135 to 250 s each on 16 vCPUs (AMD EPYC, Intel Xeon).", "optB88-vdW single point on a slab in our DFT code, with a search for lower electronic states, 2 runs (94 to 106 atoms): 70 to 106 s each on 16 vCPUs (AMD EPYC, Intel Xeon).", "RPBE single point on a slab in our DFT code, with a search for lower electronic states, 2 runs (94 to 106 atoms): 39 to 114 s each on 16 vCPUs (AMD EPYC, Intel Xeon).", "rev-vdW-DF2 force constants of an adsorbate by finite differences in our DFT code, 2 runs (106 atoms): 1,157 to 1,579 s each on 16 vCPUs (Intel Xeon)."]}